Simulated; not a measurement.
{"formula": "AgAsS2", "space_group": "C2/c", "property": "band gap", "method": {"name": "HSE06, without phonons or spin–orbit coupling, but for the values that name the coupling", "program": "dft", "known_error": "In our tests on 80 compounds of Cu or Ag, HSE06 missed the measured gap by 0.35 eV on average, and was usually too narrow."}, "notes": ["HSE06's band edges were sought on its k-mesh, at points where the ground state's bands lie at or near their edges, and where its own levels pointed to a narrower gap. So a place that symmetry doesn't fix is usually taken from those bands, and is only rough.", "Coordinates of k are in the reciprocal axes of the conventional cell."], "caution": "The crystal's structure or ground state is in some doubt; see the notes after the results.", "structure": {"cell": {"a": 7.599, "b": 7.96, "c": 6.45, "beta": 122.29}, "sites": [["Ag", "4e", 0, 0.1161, 0.25], ["As", "4e", 0, 0.5932, 0.25], ["S", "8f", 0.2184, 0.4079, 0.2348]], "relaxed_in": "r²SCAN", "starting_structure": "a calculated one from the Alexandria database"}, "values": {"band_gap_eV": 1.41, "gap_type": "indirect", "valence_top_at": "near k = (0.88, 0, −0.39)", "conduction_bottom_at": "near k = (0.01, 1, 0.2)", "least_direct_gap_eV": 1.49, "least_direct_gap_at": "near k = (0.95, 0.01, −0.26)", "band_gap_with_spin_orbit_eV": 1.41}, "measured": ["Measured on AgAsS2 (phase not stated): band gap 2.11 eV (295 K, indirect, polarization parallel to crystal axis, indirect absorption edge).", "Measured on AgAsS2 (phase not stated): band gap 2.08 eV (295 K, indirect, polarization perpendicular to crystal axis, indirect absorption edge).", "Measured on AgAsS2 (phase not stated): smallest direct gap 2.14 eV (293 K, photoconductivity spectral maximum)."], "ground_state": {"method": "r²SCAN", "program": "dft", "energy_above_hull_meV_per_atom": 41, "band_gap_eV": 0.82, "magnetic_order": "none"}, "notes_on_the_results": {"notes": ["At their nearest, the two edges' k-points lie 0.29 Å⁻¹ apart.", "Spin–orbit coupling doesn't change the gap in r²SCAN on this structure, and so is taken not to change HSE06's.", "The remaining notes are on the crystal's structure and ground state.", "The crystal's relaxation began in space group P-1 with 8 atoms in the primitive cell, and ended within 0.03 Å of the higher symmetry of space group C2/c.", "The crystal lies 41 meV per atom above another structure of this formula, a measured one (COD 9008166) in space group R-3."]}, "run_times": {"this_property": ["HSE06 single point with band energies (8 atoms, 100 k-points, bands at 16 k-points): 39 s on 16 vCPUs (Intel Xeon).", "r²SCAN+SOC single point with band energies (8 atoms, 100 k-points, with a search for the band edges over many further k-points): 21 s on 16 vCPUs (Intel Xeon).", "Together these used 16 vCPU-minutes.", "Of these, the runs added for a study of the band edges with spin–orbit coupling (methods run: r²SCAN+SOC) used 5.6 vCPU-minutes.", "A calculation may also rest on runs that weren't added for it."]}}